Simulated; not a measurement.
{"formula": "Mg6NiFeO8", "space_group": "Pmmm", "property": "magnetic ground state among collinear orders", "method": {"name": "r²SCAN+U (U = 2.4 eV on Ni and 2.5 eV on Fe)", "program": "dft", "known_error": "On oxides and halides with a U in our tests, it told rightly whether a magnet has a net moment or is an antiferromagnet in 158 of 184, missed measured ordered moments by 0.3 μB on average, and gave an order to 10 of 11 that really have none. Its competing phases and elements may have used any of our builds. Put on one zero, their energies agreed within 0.13 meV per atom in nine of ten, but about one magnetic run in fifty ended in another state."}, "notes": ["The moments are spins alone, and a site's is that within a sphere whose radius is about 0.4 of its atom's shortest bond.", "In our tests on oxides, the gap in r²SCAN with a U missed measured ones by 0.5 eV on average, and was about as often too wide as too narrow.", "With a U, an order of the d orbitals can distort a crystal far more than it really does."], "caution": "Some of these results are doubtful; see the notes after them.", "structure": {"cell": {"a": 4.19, "b": 4.235, "c": 8.469}, "sites": [["Mg", "1a", 0, 0, 0], ["Mg", "1c", 0, 0, 0.5], ["Mg", "2r", 0, 0.5, 0.2456], ["Mg", "2s", 0.5, 0, 0.2488], ["Ni", "1f", 0.5, 0.5, 0], ["Fe", "1h", 0.5, 0.5, 0.5], ["O", "1b", 0.5, 0, 0], ["O", "1d", 0.5, 0, 0.5], ["O", "1e", 0, 0.5, 0], ["O", "1g", 0, 0.5, 0.5], ["O", "2q", 0, 0, 0.2504], ["O", "2t", 0.5, 0.5, 0.2443]], "relaxed_in": "r²SCAN+U (U = 2.4 eV on Ni and 2.5 eV on Fe)", "starting_structure": "a calculated one from the Alexandria database"}, "values": {"magnetic_order": "antiferromagnetic", "kind_of_order_is_decided_in_this_method": true, "net_moment_μB_per_formula_unit": 0.0, "site_moments_μB": {"Ni": [1.64, -1.64], "Fe": [3.4, -3.4]}, "list_of_orders": [{"order": "the ground state's order (spins opposed in all of the Ni–Ni pairs at 4.20 Å, all of the Fe–Fe pairs at 4.20 Å, all of the Fe–Ni pairs at 4.24 Å and all of the Ni–Ni pairs at 4.24 Å)", "energy_meV_per_magnetic_atom": -115}, {"order": "spins opposed in all of the Ni–Ni pairs at 4.20 Å, all of the Fe–Fe pairs at 4.20 Å, half of the Fe–Ni pairs at 4.24 Å and all of the Ni–Ni pairs at 4.24 Å", "energy_meV_per_magnetic_atom": -99}, {"order": "spins opposed in all of the Ni–Ni pairs at 4.20 Å, all of the Fe–Fe pairs at 4.20 Å, all of the Fe–Ni pairs at 4.24 Å and none of the Ni–Ni pairs at 4.24 Å", "energy_meV_per_magnetic_atom": -83}, {"order": "Fe opposed to Ni (spins opposed in none of the Ni–Ni pairs at 4.20 Å, none of the Fe–Fe pairs at 4.20 Å, all of the Fe–Ni pairs at 4.24 Å and none of the Ni–Ni pairs at 4.24 Å)", "energy_meV_per_magnetic_atom": -41}, {"order": "parallel spins", "energy_meV_per_magnetic_atom": 0}]}, "ground_state": {"method": "r²SCAN+U", "program": "dft", "energy_above_hull_meV_per_atom": 18}, "notes_on_the_results": {"notes": ["By their coarse meshes of k-points, the list's energies can be several meV off.", "The crystal's structure is within 0.1 Å of space group P4/mmm.", "The crystal's relaxation began in space group P4/mmm with 16 atoms in the primitive cell, and didn't keep that symmetry.", "The lowest calculated mixture of competing phases rests on the fitted energy of Ni, with which that metal's compounds are usually off by 0.1 eV for each of its atoms, and seldom by over 0.3. Alloys and other metal-rich compounds of Ni are left out in r²SCAN+U, and one of them might lower the mixture.", "Spins are opposed in all of the Fe–Fe pairs at 4.19 Å and in all of the Ni–Ni pairs at 4.19 Å. The spins form alternating (112) layers, 2.4 Å apart. The pairs that O bridges at over 140° are Fe–O–Fe at 4.19 Å (180°) and 4.23 Å (180°), all opposed; Ni–O–Ni at 4.19 Å (180°) and 4.23 Å (180°), all opposed; and Fe–O–Ni at 4.23 Å (180°), all opposed.", "This is the lowest state found from 15 collinear starts. The list's distances and energies, per Ni or Fe atom, are from rougher runs with fewer k-points, on the structure relaxed from parallel spins. With the two compared states relaxed and with the full k-points, this state lies 116 meV per Ni or Fe atom below parallel spins. The list leaves out further states, from −82 up.", "The electrons with a U may settle in several states, and this is the lowest that a search found in this cell. The orbitals with a U have less symmetry than the starting structure, and the atoms were free to follow. A run that starts from free atoms' orbitals, with high parallel spins, ends instead in another insulating state. That lies 3 meV per atom above the lowest state that a search of the orbitals finds, with both on a starting guess that a learned potential had relaxed and DFT hadn't."]}}